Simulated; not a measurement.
{"formula": "PdPtGe2", "space_group": "Pmn2_1", "property": "optical response and colour of a metal", "method": {"name": "r²SCAN", "program": "dft", "known_error": "In our tests on 21 metals, its reflectance near 633 nm missed the measured one by 4 percentage points in the median, but by 19 to 28 in copper, TiN and AuAl₂, and in an earlier test by 38 in VN."}, "notes": ["The spectrum is that of independent particles, without local fields or spin–orbit coupling. The free electrons' damping isn't calculated, but taken as 0.1 eV. The transitions between bands are smeared by 0.1 eV, and their lifetimes, which would smooth peaks and dips, are left out.", "A reflectance is a flat surface's at normal incidence, and the colour is that of its mirror reflection in daylight. They and ε are means over polarisations. The film is free-standing and has that mean ε, and the sunlight is AM1.5G. The sphere is far smaller than the wavelength, and a value for a range is a mean over photon energy.", "The lowest plasmon is taken as the first energy at which ε₁ rises through zero with an ε₂ under 2, or under 5 if that zero is sharp. The strongest peak of energy loss can lie far higher. Over 8 eV ε₁ often grazes zero, so the plasmon can be many eV wide, and another zero could have counted. Its energy hasn't been tested against measurement."], "structure": {"cell": {"a": 3.649, "b": 5.764, "c": 6.196}, "sites": [["Pd", "2a", 0, 0.2481, 0], ["Pt", "2a", 0, 0.7503, 0.1137], ["Ge", "2a", 0, 0.0652, 0.3898], ["Ge", "2a", 0, 0.5587, 0.7231]], "relaxed_in": "r²SCAN", "starting_structure": "a calculated one from the Open Quantum Materials Database"}, "values": {"unscreened_plasma_energy_of_free_electrons_eV": 4.66, "least_unscreened_plasma_energy_over_polarisations_eV": 4.4, "polarisation_of_plasmon_and_onset": "along a", "lowest_plasmon_eV": 17.97, "interband_onset_eV": null, "reflectance_percent": {"450 nm": 52, "550 nm": 55, "633 nm": 53, "650 nm": 53}, "permittivity_at_633_nm": {"ε1": 4.8, "ε2": 23}, "interband_ε2": {"0.5 eV": 45, "0.75 eV": 38, "1 eV": 26, "1.25 eV": 21, "1.5 eV": 23, "2 eV": 23, "3 eV": 15, "5 eV": 10}, "colour_CIELAB": {"L*": 79, "a*": -1, "b*": 2, "C*": 2}, "sunlight_absorbed_by_an_opaque_piece_percent": 44, "daylight_through_a_10_nm_film_percent": 20, "width_of_hyperbolic_range_eV": 0.0, "absorption_of_a_small_sphere_in_water_um2_per_um3": {"400 to 700 nm": 13, "700 to 1350 nm": 5.7}, "mean_interband_ε2_from_800_to_2500_nm": 30}, "ground_state": {"method": "r²SCAN", "program": "dft", "energy_above_hull_meV_per_atom": 0, "magnetic_order": "none"}, "notes_on_the_results": {"notes": ["The free electrons' plasma energy is 4.66 eV (4.9 along a, 4.7 along b and 4.4 along c). The plasmon is given for light polarised along a, where the crystal conducts best. That polarisation's ε₁ first rises through zero at 1.35 eV, but with an ε₂ of 27 that is too damped to count as a plasmon. The lowest zero that is sharp, or has little loss, is the plasmon at 17.97 eV.", "Up to 8 eV, the mean ε₂ of the transitions between bands has a local peak of 45 at 0.5 eV. For light polarised along a, the ε₂ of the transitions between bands is already over 1 at 0.3 eV, the lowest energy that is looked at, so no onset is given. A clear window, in which it stays under 1 just above the plasmon, is looked for only where the plasmon lies under 5 eV.", "At 633 nm, depending on the polarisation, it reflects 58% along a, 49% along b and 52% along c, a contrast of 9 points.", "The absorption of a small sphere of it in water has no strong, clear peak between 0.5 and 5 eV, but rises to 49 μm² per μm³ by 5 eV. The sphere's plasmon needs ε₁ near −3.5 and a small ε₂.", "From 2.01 eV to 4.14 eV, ε₁ is negative for one polarisation and positive for another, and that is the widest of several such stretches. But to count as hyperbolic it has to be larger in size than ε₂ in both, and no such range is 0.05 eV wide. Within that stretch it comes nearest at 2.46 eV, where ε is −5.5 + 19i along a, 5.8 + 20i along b and 0.43 + 18i along c."]}, "run_times": {"this_property": ["r²SCAN single point with independent-particle optics (8 atoms, 450 k-points, 225-point k-mesh for the optics, 126 bands, k·p interpolation between the k-points): 1.8 min on 4 vCPUs (AMD EPYC)."]}}